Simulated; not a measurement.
{"formula": "Na2LiTaSe4", "space_group": "P-42m", "property": "Bader charges", "method": {"name": "r²SCAN+rVV10, with Bader's analysis of the density", "program": "our DFT code", "known_error": "In our tests on over 100 crystals, our DFT code's and VASP's mean charges of an element differed by 0.01 e in the median, and by about 0.3 e at most, in perchlorates, where our DFT code's match a calculation with all the electrons."}, "notes": ["A Bader charge is not an oxidation state: in a salt it's usually smaller, and in an alloy it also counts how the atoms share the space.", "Our own script averages the atoms' charges, and gives any maximum of the density on a bond between two like atoms of a non-metal or metalloid to those atoms.", "The values leave out spin–orbit coupling.", "The remaining notes are on the crystal's structure and ground state.", "The gap in r²SCAN+rVV10 is typically 20 to 30% too narrow, by our tests."], "values": {"mean_charges_e": {"Na": 0.86, "Li": 0.88, "Ta": 1.8, "Se": -1.1}, "mean_basin_volumes_Å3": {"Na": 11.2, "Li": 3.9, "Ta": 16.3, "Se": 47.4}}, "structure": {"cell": {"a": 7.032, "c": 6.249}, "sites": [["Na", "2e", 0.5, 0, 0], ["Li", "1b", 0.5, 0.5, 0.5], ["Ta", "1d", 0.5, 0.5, 0], ["Se", "4n", 0.305, 0.305, 0.2273]], "relaxed_in": "r²SCAN+rVV10", "starting_structure": "a calculated one from the Open Quantum Materials Database"}, "ground_state": {"method": "r²SCAN+rVV10", "program": "our DFT code", "energy_above_hull_meV_per_atom": 83, "magnetic_order": "none"}, "notes_on_the_results": {"notes": ["The basins leave out 25% of the cell, where the density is under 0.001 electrons per bohr³."]}, "run_times": {"this_property": ["Our DFT code, r²SCAN+rVV10 single point with Bader charges (8 atoms, 128 k-points): 41 s on 4 vCPUs (Intel Xeon)."]}}